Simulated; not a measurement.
{"formula": "YMgAg", "space_group": "P-62m", "property": "surface energy and work function", "of": {"face": "(0 0 0 1)", "terminations": ["Mg3Ag2, with Y3Ag at 2.09 Å beneath it as cut", "Y3Ag, with Mg3Ag2 at 2.09 Å beneath it as cut"]}, "method": {"name": "r²SCAN on a slab", "program": "dft", "known_error": "In our r²SCAN tests, work functions were 0.2 eV too low on average and up to 0.7 (37 faces of 16 crystals), and five elements' mean surface energies within 21% of measurement; compounds' are untested."}, "notes": ["The surface stress is rough: in our test on one face of a metal, it went from 0.8 to 1.9 N/m with the mesh and the thickness.", "The cut breaks 17.8 Y–Mg (3.35 to 3.46 Å), 11.9 Y–Ag (3.11 Å) and 5.9 Mg–Ag (2.80 Å) bonds per nm², for the two new faces together.", "The slab's two sides differ, so its energy and stress are their means, and any pair of numbers is in the order of the terminations.", "The slab is bare and stoichiometric. A learned potential (PET-OMat) chose its cut and starting positions, from which r²SCAN relaxed it, with its middle held. A reconstruction may have been missed, and no other thickness was tried."], "structure": {"cell": {"a": 7.633, "c": 4.187}, "sites": [["Y", "3f", 0.4136, 0, 0], ["Mg", "3g", 0.7563, 0, 0.5], ["Ag", "1a", 0, 0, 0], ["Ag", "2d", "1/3", "2/3", 0.5]], "relaxed_in": "r²SCAN", "starting_structure": "a measured one from the Crystallography Open Database", "slab": {"atoms": 27, "thickness_A": 12.6, "surface_cell": {"a": 7.63, "b": 7.63, "gamma": 120.0}}}, "values": {"mean_surface_energy_J_per_m2": 1.07, "work_function_eV": [3.64, 3.22], "mean_tensile_surface_stress_averaged_over_directions_N_per_m": 0.9, "outer_atoms_move_out_from_slab_middle_A": [{"Mg": 0.03, "Ag": -0.11}, {"Y": -0.18, "Ag": 0.03}]}, "ground_state": {"method": "r²SCAN", "program": "dft", "energy_above_hull_meV_per_atom": 0, "magnetic_order": "none"}, "run_times": {"this_property": ["The learned potential PET-OMat, first guess at the structure, which DFT may not use (9 atoms): 11 s on 4 vCPUs (Intel Xeon).", "The learned potential PET-OMat, screening and relaxations of candidate slabs, 3 runs (at most 112 atoms): from 25 s (1 face) to 2.9 min (10 faces) on 16 vCPUs, summing to 3.9 min.", "r²SCAN relaxation in a fixed cell, 6 runs (cell with vacuum, 4 steps): from 24 s (27 atoms, 25 k-points) to 4.9 min (72 atoms, 15 k-points) on 16 vCPUs, summing to 8.7 min.", "r²SCAN single point, 7 runs: from 27 s (27 atoms, 64 k-points, cell with vacuum) to 3.9 min (72 atoms, 28 k-points, cell with vacuum) on 16 vCPUs (AMD EPYC), summing to 9.4 min.", "r²SCAN single point, 3 runs (9 atoms): from 29 s (1,024 k-points) to 91 s (1,127 k-points) on 4 vCPUs (AMD EPYC), summing to 3.3 min.", "Together these used 6.1 vCPU-hours.", "These runs were for 6 cuts of its faces together."]}}